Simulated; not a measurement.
{"formula": "FePd12Sb3", "space_group": "P4/mmm", "property": "magnetocrystalline anisotropy and orbital moments", "method": {"name": "r²SCAN with spin–orbit coupling, in the projected form, by second variation, summed by tetrahedra", "program": "dft", "known_error": "On 20 ferromagnetic metals in our tests, given their measured structures and orders, it had the measured easy direction for 16 and the anisotropy constant within a factor of two for 10, but another order can reverse its sign. r²SCAN has no unique form for spins that can tilt. On 60 random magnets with small cells, in the DFT code but with smearing, older PAW data and coarser k-meshes, the spin–orbit part in its multicollinear form, which we trust less, differed from the projected form's by a median of 21%, and had the other sign for 6. In the projected form, second variation came within 10% of self-consistent runs for 56 of the 58 of those that had both."}, "notes": ["The anisotropy is for 0 K, and includes the dipolar energy. We haven't tested the orbital moments against measurements.", "An element's sites are numbered as they come in the structure.", "The remaining notes are on the crystal's structure and ground state.", "r²SCAN puts the magnetic metals Cr, Fe and Co too low in energy beside many of their compounds, so one that has been made can seem unstable, most of all where that element is among its competing phases.", "r²SCAN can give a metal moments that are too large, or that the real one lacks, and can choose the wrong order."], "values": {"anisotropy_constant_MJ_per_m3": -0.27, "anisotropy_energy_meV_per_magnetic_atom": -0.43, "easy_plane_at_right_angles_to": "c", "direction_is_clear_of_the_k_point_error": true, "spin_magnetisation_T": 0.19, "orbital_moments_μB": {"spins along c": {"Fe": 0.045, "Pd1": 0.024, "Pd2": 0.001, "Pd4": 0.015}, "spins along a": {"Fe": 0.074, "Pd1": 0.022, "Pd2": 0.002, "Pd4": 0.015}}}, "structure": {"cell": {"a": 3.992, "c": 15.851}, "sites": [["Fe", "1a", 0, 0, 0], ["Pd", "1c", 0.5, 0.5, 0], ["Pd", "1d", 0.5, 0.5, 0.5], ["Pd", "2h", 0.5, 0.5, 0.2485], ["Pd", "4i", 0, 0.5, 0.1172], ["Pd", "4i", 0, 0.5, 0.3734], ["Sb", "1b", 0, 0, 0.5], ["Sb", "2g", 0, 0, 0.2392]], "relaxed_in": "r²SCAN", "starting_structure": "a calculated one from the Alexandria database"}, "ground_state": {"method": "r²SCAN", "program": "dft", "energy_above_hull_meV_per_atom": 46, "magnetic_order": "ferromagnetic"}, "notes_on_the_results": {"notes": ["Spin–orbit coupling is added to the collinear state by second variation. In r²SCAN the spin moments within atomic spheres are Fe 3.59, Pd1 0.21, Pd4 0.13 μB.", "The spins lie in the plane at right angles to c. Along c they cost 0.43 meV per magnetic atom more, so K = −0.271 MJ/m³, to within about 0.060 from the k-points and how they are summed.", "In meV per magnetic atom, the energy along a less that along c is made of −0.50 from spin–orbit coupling in second variation with smearing, +0.14 from removing the smearing and −0.07 from the dipolar fields between the atoms (without a sample's shape). Half the change in each element's spin–orbit energy is Fe −0.50, Pd +0.06, Sb −0.06. That splits what two elements cause together equally between them, and would add up to the first part if second order were exact.", "Orbital moments are means over a site's atoms, projected on orthogonalised (Löwdin) atomic orbitals, in second variation, and positive where parallel to the atom's spin.", "The anisotropy field 2|K|/M would be 3.62 T, but no field, magnetic hardness or energy product is given as a value where μ₀M is under 0.2 T.", "The dipolar part is summed over the spin density of the run without spin–orbit coupling. It leaves out each atom's field on itself, taking an atom to be all the points that lie nearest to it.", "In its projected form, r²SCAN sees the spin density only along the direction that is being tested, so a tilt of the spins away from that direction has no exchange field.", "The finest k-mesh has 1,600 points. The directions' energies are summed on it by tetrahedra, which have no smearing but converge more slowly with the k-mesh. The density, the spin and orbital moments and the elements' shares have a Gaussian smearing of 0.1 eV. The PAW data and the cutoff, of 561 eV, are the defaults of the DFT code."]}, "run_times": {"this_property": ["r²SCAN single point (16 atoms, 200 k-points, spin-polarised): 37 s on 8 vCPUs (Intel Xeon).", "NumPy and SciPy, dipolar sum over the spin density: 9 s on 8 vCPUs (Intel Xeon).", "r²SCAN single point with force-theorem magnetic anisotropy, continued from the converged state (16 atoms, 200 k-points, 1,600-point k-mesh for the non-self-consistent bands, spin-polarised): 5.3 min on 8 vCPUs (Intel Xeon).", "Together these used 48 vCPU-minutes."]}}